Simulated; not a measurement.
{"formula": "Ba3MgNb2O9", "space_group": "P-3m1", "property": "relaxed structure and ground state", "method": {"name": "PBE0", "program": "dft", "in_general": "The crystal is relaxed with density functional theory in a plane-wave PAW code, using PBE0, a hybrid functional with a quarter of exact exchange, with spin. DFT starts from a learned potential's guess (PET-MAD or PET-OMat) where that lies near the starting structure, and from the starting structure too where the guess goes far. A few collinear magnetic orders are tried wherever a moment survives, and the relaxation keeps the starting symmetry unless such an order lowers it. All this is at 0 K, for perfectly ordered crystals, without zero-point energy, spin–orbit coupling, a Hubbard U or long-range dispersion forces. Here r²SCAN relaxes each crystal first and searches its magnetic orders. PBE0 then relaxes it again on a coarser k-mesh, and its energy is corrected to the usual mesh by the change that r²SCAN shows between the two. In HSE06, where we tested it, that leaves an error of about 2 meV per atom in an insulator, and up to 20 in a metal. Where both functionals give a crystal no moments and a gap of over 0.15 eV, and r²SCAN shows that the coarser mesh displaces its structure, that is corrected in the same way."}, "values": {"volume_Å3_per_atom": 13.61, "density_g_per_cm3": 6.23, "formation_energy_eV_per_atom": -3.054, "band_gap_eV": 5.12, "least_direct_gap_eV": 5.33, "magnetic_order": "none"}, "structure": {"cell": {"a": 5.769, "c": 7.082}, "sites": [["Ba", "1a", 0, 0, 0], ["Ba", "2d", "1/3", "2/3", 0.3329], ["Mg", "1b", 0, 0, 0.5], ["Nb", "2d", "1/3", "2/3", 0.8214], ["O", "3e", 0.5, 0, 0], ["O", "6i", 0.1725, 0.8275, 0.6755]], "relaxed_in": "PBE0", "starting_structure": "a measured one from the Crystallography Open Database", "before_relaxation": {"space_group": "P-3m1", "cell": {"a": 5.775, "c": 7.088}, "sites": [["Ba", "1a", 0, 0, 0], ["Ba", "2d", "1/3", "2/3", 0.3319], ["Mg", "1b", 0, 0, 0.5], ["Nb", "2d", "1/3", "2/3", 0.8208], ["O", "3e", 0.5, 0, 0], ["O", "6i", 0.1706, 0.8294, 0.6743]]}}, "measured": ["Measured at an unlisted temperature: a = 5.775 Å and c = 7.088 Å (Lufaso, Chemistry of Materials, 2004; COD 4000398). The relaxed volume is 0.3% smaller. In the measured cell, the relaxed fractional coordinates put every atom within 0.03 Å of its measured place."], "notes_on_the_results": {"notes": ["Relaxed Ba₃MgNb₂O₉: space group P-3m1, 15 atoms in the primitive cell, 13.61 Å³ per atom, 6.23 g/cm³", "Neighbours: Ba1 has 12 O (6 at 2.87 and 6 at 2.88 Å) [BaO₁₂ cuboctahedron]. Ba2 has 12 O (9 at 2.89 and 3 at 2.91 Å) [BaO₁₂ cuboctahedron]. Mg has 6 O at 2.12 Å [MgO₆ octahedron]. Nb has 6 O (3 at 1.91 and 3 at 2.09 Å) [NbO₆ octahedron, angles 87 to 94°]. O1 has 2 Nb at 2.09 Å (180° apart) and 4 Ba (2 at 2.88 and 2 at 2.89 Å). O2 has 1 Nb at 1.91 Å, 1 Mg at 2.12 Å and 4 Ba (1 at 2.87, 2 at 2.89 and 1 at 2.91 Å). The shortest Ba–Nb distance is 3.46 Å and Ba–Mg 3.53 Å.", "Formation energy: −3.054 eV per atom, from bcc Ba (space group Im-3m), hcp Mg (space group P6_3/mmc), bcc Nb (space group Im-3m) and O₂ molecules.", "Magnetism: no moments.", "r²SCAN had relaxed the crystal to 13.72 Å³ per atom.", "Band gap (PBE0): 5.12 eV, indirect, from A to Γ. The least direct gap is 5.33 eV, at a point near k = (0, 0, 0.1). On this structure r²SCAN's gap is 3.38 eV, and its least direct gap is 3.57 eV. Here k is in the reciprocal axes of the conventional cell."]}, "run_times": {"this_calculation": ["r²SCAN single point, 4 runs (15 atoms): from 6 s (18 k-points) to 15 s (243 k-points) on 4 vCPUs (Intel Xeon), summing to 44 s.", "r²SCAN relaxation (15 atoms, 4×4×4 k-mesh, 5 steps): 13 s on 4 vCPUs (Intel Xeon).", "PBE0 relaxation (15 atoms, 18 k-points, 6 steps): 29 s on 16 vCPUs (Intel Xeon).", "r²SCAN single point with band energies, 3 runs (15 atoms, 4×4×4 k-mesh): from 6 s (bands at 6 k-points) to 12 s (bands at 39 k-points) on 4 vCPUs (Intel Xeon), summing to 26 s.", "PBE0 single point with band energies (15 atoms, 36 k-points, bands at 2 k-points): 11 s on 16 vCPUs (AMD EPYC).", "Together these used 16 vCPU-minutes."]}}